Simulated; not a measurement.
{"formula": "NbIrP", "space_group": "Pnma", "property": "plasma frequency and Fermi velocity", "method": {"name": "r²SCAN", "program": "The DFT code and BoltzTraP2 26.3.1", "known_error": "In our tests on 28 metals, its plasma frequencies missed the measured ones by 13% in the median and were mostly too high, most of all in the magnets Fe and FeSn, at 1.7 and 2.6 times the measured."}, "notes": ["BoltzTraP2 interpolated the bands from 1224 irreducible k-points. The sums over the Fermi surface are at 300 K, without spin–orbit coupling. The plasma frequency is Drude's, unscreened. All electrons are taken to have one mean free path λ, which isn't calculated. Correlations that make electrons heavier are left out.", "These are the figures of the magnetic order that is given, and can change much with that order."], "caution": "The crystal's structure or ground state is in some doubt; see the notes after the results.", "values": {"plasma_frequency_eV": 1.39, "rms_fermi_velocity_1e5_m_per_s": 1.93, "resistivity_times_mean_free_path_1e-16_ohm_m2": 56.1, "lowest_plasma_frequency_eV": 1.15, "highest_plasma_frequency_eV": 1.64, "resistivity_times_mean_free_path_along_best_axis_1e-16_ohm_m2": 39.6, "resistivity_times_mean_free_path_along_worst_axis_1e-16_ohm_m2": 80.7}, "structure": {"cell": {"a": 6.208, "b": 3.901, "c": 7.146}, "sites": [["Nb", "4c", 0.0309, 0.25, 0.1685], ["Ir", "4c", 0.1388, 0.25, 0.5709], ["P", "4c", 0.2568, 0.25, 0.8805]], "relaxed_in": "r²SCAN", "starting_structure": "a calculated one from the Alexandria database"}, "ground_state": {"method": "r²SCAN", "program": "dft", "energy_above_hull_meV_per_atom": 71, "magnetic_order": "antiferromagnetic"}, "notes_on_the_results": {"notes": ["The plasma frequency is 1.64 eV along b, 1.32 along c and 1.15 along a, with a root mean square of 1.39. On their own k-mesh, these sums have 0.28 states per eV and atom at the Fermi level.", "The resistivity times λ is 39.6 × 10⁻¹⁶ Ω m² along b, 63.2 along c and 80.7 along a, with a harmonic mean of 56.1.", "The remaining notes are on the crystal's structure and ground state.", "DFT often gives a metal weak moments that the real one lacks, so this one's may not be real.", "In its magnetic order, a distortion shifts atoms by up to 0.01 Å, which is averaged out in the structure that is given."]}, "run_times": {"this_property": ["r²SCAN single point with band energies, 9 runs (24 atoms, 264 k-points, spin-polarised): from 69 s (bands at 64 k-points) to 3.9 min (bands at 320 k-points) on 16 vCPUs (Intel Xeon), summing to 25 min.", "BoltzTraP2, band interpolation and Boltzmann transport, 4 runs (24 atoms, 16 bands): from 4 s (64 irreducible k-points) to 9 s (1,224 irreducible k-points) on 4 vCPUs (AMD EPYC), summing to 21 s.", "Together these used 6.8 vCPU-hours."]}}